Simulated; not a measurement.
{"material": "Au(001) on ZrO₂(210) (polar orthorhombic hafnia structure)", "family": "metal films on oxides and halides", "design": {"metal": "Au(001)", "substrate": "o-ZrO2(210)"}, "interface": "Au(001) on ZrO₂(210) (polar orthorhombic hafnia structure)", "metal_structure": "fcc", "model": "A clean film on a clean face, at 0 K. It is strained to a common cell with at least six of its atoms to a layer, and never to a smaller one or a multiple of that, even where the two lattices match, so it usually meets the face at many different sites. The work of adhesion is the work to part them, or twice the metal's surface energy if that is less. The contact angle follows from it by the Young–Dupré equation.", "method": "r²SCAN+rVV10 with PAW at 450 eV, in the DFT code. The learned potential PET-MAD searched for the face's reconstruction and the film's placing, and DFT relaxed the lowest that it found, with the ceramic's lower half held and the film's outer layers rigid. There is no dipole correction. Each material's crystal and surface energy, and an insulator's band edges, were calculated once beforehand, and aren't among this design's timed runs.", "check_against_measurements": {"summary": "The work of adhesion was compared with published wetting, mostly read at second hand (Harding 1970, Ogino 1973, Li 1992, Gladkikh 2015, and others). Nearly all is of liquid drops, whose works were divided by 0.78, the median ratio of the liquids' measured tensions to the calculated surface energies. On 46 pairs, changes were 0.73 J/m² off, against 0.84 for predicting none, but changes of substrate alone were no better than predicting none, and Fe, Co and Ni on silica came out about 1 J/m² too low. So the least change is supported only for a change of metal. A single contact angle, fitted to all pairs, does better, at 0.60. Pairs that reacted in the laboratory were left out, though some are allowed here, such as Ti on MgO. The angle was not scored, and the height and the barrier are unchecked. Three pairs that were found later, on Y₂O₃ and BaTiO₃, were missed by 0.4 to 0.6 J/m², and leave those figures nearly as they are. Only 16 of the listed crystals were compared, so the rest are unchecked, as are films of Sb, Bi and compounds.", "properties": {"work of adhesion": {"bar": "missed, with an error in a change of 0.73 J/m² where at most 0.45 was allowed, and 73% of signs right where 80% were needed", "least_change_taken_as_resolved": "0.8 J/m²"}}, "failed": {"a work of adhesion's change between two substrates": "an error in a change of 0.68 J/m², against a bar of 0.45 and 0.60 for predicting no change"}}, "work_of_adhesion_J_per_m2": 0.91, "work_to_part_J_per_m2": 0.91, "work_to_part_before_sides_relax_J_per_m2": 1.06, "work_to_part_by_PET_MAD_J_per_m2": 0.53, "given_back_as_sides_relax_J_per_m2": {"film": 0.03, "ceramic": 0.11}, "contact_angle_degrees": 110, "metal_surface_energy_J_per_m2": 1.39, "ceramic_surface_energy_mean_of_both_faces_J_per_m2": 1.75, "first_layer_above_highest_ceramic_atom_angstrom": 2.04, "first_layer_to_nearest_ceramic_atom": {"Au–O": {"least_angstrom": 2.21, "mean_angstrom": 2.89, "film_atoms": 14, "film_atoms_near_the_least": 4, "near_means_within_angstrom": 0.35}, "Au–Zr": {"least_angstrom": 2.85, "mean_angstrom": 3.44, "film_atoms": 14, "film_atoms_near_the_least": 6, "near_means_within_angstrom": 0.35}}, "in_the_top_angstrom_of_a_cell_of_the_bare_face": "4 O and 2 Zr", "area_angstrom2": 116.1, "film_principal_strains": [0.0506, -0.0614], "angle_as_laid_between_film_shortest_in_plane_bond_and_face_shortest_repeat_degrees": 36.8, "k_mesh": [3, 2, 1], "electron_barrier_with_HSE06_edges_eV": 2.63, "ceramic_HSE06_gap_on_its_mesh_eV": 5.52, "barrier_range_over_the_middle_atoms_eV": 0.68, "barrier_definition": "The bulk's HSE06 conduction edge, lined up on the electrostatic potential at the slab's middle atoms, less the slab's r²SCAN+rVV10 Fermi level. The range is the span of those atoms' line-ups. That span is between single sites of a thin, relaxed slab, and isn't the mean's error. In 173 test designs the innermost atoms alone moved the mean by at most about 0.25 eV.", "bulk_HSE06_and_r2SCAN_edges_seconds_on_16_CPUs": 137, "crystals": ["ZrO₂ is indexed in Pca21, with a = 5.271 Å, b = 5.061 Å, c = 5.084 Å, as DFT relaxed it. It started from the Materials Project's entry mp-556605, which PET-MAD relaxed first."], "structure_relaxed_by_PET_MAD": {"cell_angstrom": [[0.0, -10.169, 0.0], [11.413, -5.084, 0.0], [0.0, 0.0, 28.257]], "elements": ["O", "O", "Zr", "Zr", "Zr", "Zr", "O", "O", "O", "O", "O", "O", "O", "O", "O", "O", "O", "O", "Zr", "Zr", "Zr", "Zr", "O", "O", "O", "O", "Zr", "Zr", "Zr", "Zr", "O", "O", "O", "O", "O", "O", "O", "O", "O", "O", "O", "O", "Zr", "Zr", "Zr", "Zr", "O", "O", "O", "O", "Zr", "Zr", "Zr", "Zr", "O", "O", "O", "O", "O", "O", "O", "O", "O", "O", "O", "O", "Zr", "Zr", "Zr", "Zr", "O", "O", "O", "O", "Zr", "Zr", "Zr", "Zr", "O", "O", "O", "O", "O", "O", "O", "O", "O", "O", "O", "O", "Zr", "Zr", "Zr", "Zr", "O", "O", "Au", "Au", "Au", "Au", "Au", "Au", "Au", "Au", "Au", "Au", "Au", "Au", "Au", "Au", "Au", "Au", "Au", "Au", "Au", "Au", "Au", "Au", "Au", "Au", "Au", "Au", "Au", "Au", "Au", "Au", "Au", "Au", "Au", "Au", "Au", "Au", "Au", "Au", "Au", "Au", "Au", "Au", "Au", "Au", "Au", "Au", "Au", "Au", "Au", "Au", "Au", "Au", "Au", "Au", "Au", "Au"], "positions_angstrom": [[10.272, -9.264, 5.537], [10.272, -14.348, 5.537], [0.223, -8.08, 6.309], [0.223, -2.996, 6.309], [5.986, -10.02, 6.143], [5.986, -4.936, 6.143], [4.438, -8.983, 5.5], [4.438, -3.899, 5.5], [7.579, -8.811, 6.306], [7.579, -3.727, 6.306], [7.705, -6.22, 6.546], [7.705, -11.305, 6.546], [1.831, -9.231, 6.485], [1.831, -4.147, 6.485], [1.883, -6.706, 6.622], [1.883, -1.622, 6.622], [5.22, -6.67, 6.89], [5.22, -11.754, 6.89], [3.53, -7.872, 6.917], [3.53, -2.788, 6.917], [9.207, -10.059, 7.046], [9.207, -4.975, 7.046], [10.495, -6.694, 7.254], [10.495, -11.778, 7.254], [5.668, -9.215, 7.963], [5.668, -4.131, 7.963], [7.072, -7.538, 7.973], [7.072, -12.623, 7.973], [1.585, -10.334, 8.22], [1.585, -5.25, 8.22], [11.138, -9.17, 8.043], [11.138, -14.254, 8.043], [3.166, -8.957, 8.626], [3.166, -3.873, 8.626], [3.269, -6.398, 8.846], [3.269, -11.482, 8.846], [8.581, -8.883, 8.72], [8.581, -13.968, 8.72], [8.648, -6.36, 9.026], [8.648, -11.444, 9.026], [0.803, -6.888, 9.332], [0.803, -1.804, 9.332], [10.329, -7.62, 9.271], [10.329, -12.704, 9.271], [4.773, -10.162, 9.559], [4.773, -5.077, 9.559], [5.906, -6.916, 9.575], [5.906, -12.0, 9.575], [1.321, -9.41, 10.314], [1.325, -4.335, 10.304], [2.498, -7.669, 10.367], [2.499, -2.59, 10.369], [8.405, -10.128, 10.615], [8.41, -5.039, 10.617], [6.514, -9.408, 10.572], [6.519, -4.325, 10.579], [10.053, -8.876, 10.9], [10.052, -13.956, 10.905], [10.158, -6.322, 11.166], [10.16, -11.411, 11.167], [4.029, -8.954, 11.071], [4.041, -3.868, 11.075], [4.146, -6.416, 11.282], [4.15, -11.507, 11.283], [7.609, -6.622, 11.877], [7.621, -11.717, 11.862], [5.763, -7.734, 11.664], [5.78, -2.646, 11.668], [0.26, -10.111, 11.946], [0.27, -5.045, 11.942], [1.66, -6.688, 11.993], [1.653, -1.579, 11.979], [8.243, -9.263, 12.68], [8.26, -4.184, 12.704], [9.518, -7.544, 12.789], [9.517, -12.611, 12.809], [3.815, -10.365, 12.934], [3.815, -5.261, 12.932], [2.104, -9.202, 13.03], [2.095, -4.106, 12.978], [5.436, -9.179, 13.231], [5.461, -4.101, 13.254], [5.477, -6.614, 13.411], [5.507, -11.693, 13.406], [11.024, -8.791, 13.324], [11.032, -13.862, 13.33], [11.113, -6.306, 13.607], [11.125, -11.393, 13.599], [2.882, -6.359, 14.428], [2.938, -1.394, 14.385], [1.289, -7.545, 13.898], [1.274, -2.462, 13.86], [7.064, -10.51, 13.73], [7.071, -5.465, 13.713], [8.448, -6.853, 14.366], [8.456, -11.852, 14.37], [10.089, -20.254, 16.534], [11.525, -12.369, 16.593], [10.986, -16.207, 16.505], [13.336, -14.348, 16.472], [15.804, -22.803, 16.509], [12.392, -18.534, 16.573], [15.214, -16.37, 16.403], [17.538, -14.711, 16.386], [14.341, -20.43, 16.381], [16.656, -18.718, 16.42], [18.984, -17.034, 16.532], [18.146, -20.945, 16.577], [9.168, -14.179, 16.522], [8.405, -18.084, 16.406], [8.045, -9.839, 18.545], [9.59, -12.085, 18.638], [8.812, -16.087, 18.594], [11.251, -14.292, 18.638], [13.743, -12.399, 18.547], [10.437, -18.234, 18.603], [12.977, -16.41, 18.557], [15.363, -14.594, 18.591], [12.095, -20.451, 18.623], [14.565, -18.585, 18.473], [16.986, -16.76, 18.559], [16.131, -20.784, 18.628], [18.59, -18.961, 18.64], [17.791, -22.956, 18.616], [10.038, -20.239, 20.707], [11.668, -12.249, 20.707], [10.853, -16.244, 20.707], [13.299, -14.428, 20.707], [15.744, -22.781, 20.707], [12.483, -18.423, 20.707], [14.929, -16.607, 20.707], [17.375, -14.791, 20.707], [14.114, -20.602, 20.707], [16.56, -18.786, 20.707], [19.005, -16.97, 20.707], [18.19, -20.965, 20.707], [9.223, -14.065, 20.707], [8.407, -18.06, 20.707], [8.0, -9.888, 22.757], [9.63, -12.068, 22.757], [8.815, -16.062, 22.757], [11.261, -14.246, 22.757], [13.706, -12.431, 22.757], [10.445, -18.241, 22.757], [12.891, -16.426, 22.757], [15.337, -14.61, 22.757], [12.076, -20.42, 22.757], [14.521, -18.604, 22.757], [16.967, -16.789, 22.757], [16.152, -20.784, 22.757], [18.597, -18.968, 22.757], [17.782, -22.962, 22.757]]}, "structure_relaxed_by_DFT": {"cell_angstrom": [[0.0, -10.169, 0.0], [11.413, -5.084, 0.0], [0.0, 0.0, 28.257]], "elements": ["O", "O", "Zr", "Zr", "Zr", "Zr", "O", "O", "O", "O", "O", "O", "O", "O", "O", "O", "O", "O", "Zr", "Zr", "Zr", "Zr", "O", "O", "O", "O", "Zr", "Zr", "Zr", "Zr", "O", "O", "O", "O", "O", "O", "O", "O", "O", "O", "O", "O", "Zr", "Zr", "Zr", "Zr", "O", "O", "O", "O", "Zr", "Zr", "Zr", "Zr", "O", "O", "O", "O", "O", "O", "O", "O", "O", "O", "O", "O", "Zr", "Zr", "Zr", "Zr", "O", "O", "O", "O", "Zr", "Zr", "Zr", "Zr", "O", "O", "O", "O", "O", "O", "O", "O", "O", "O", "O", "O", "Zr", "Zr", "Zr", "Zr", "O", "O", "Au", "Au", "Au", "Au", "Au", "Au", "Au", "Au", "Au", "Au", "Au", "Au", "Au", "Au", "Au", "Au", "Au", "Au", "Au", "Au", "Au", "Au", "Au", "Au", "Au", "Au", "Au", "Au", "Au", "Au", "Au", "Au", "Au", "Au", "Au", "Au", "Au", "Au", "Au", "Au", "Au", "Au", "Au", "Au", "Au", "Au", "Au", "Au", "Au", "Au", "Au", "Au", "Au", "Au", "Au", "Au"], "positions_angstrom": [[10.272, -9.264, 5.537], [10.272, -14.348, 5.537], [0.223, -8.08, 6.309], [0.223, -2.996, 6.309], [5.986, -10.02, 6.143], [5.986, -4.936, 6.143], [4.438, -8.983, 5.5], [4.438, -3.899, 5.5], [7.579, -8.811, 6.306], [7.579, -3.727, 6.306], [7.705, -6.22, 6.546], [7.705, -11.305, 6.546], [1.831, -9.231, 6.485], [1.831, -4.147, 6.485], [1.883, -6.706, 6.622], [1.883, -1.622, 6.622], [5.22, -6.67, 6.89], [5.22, -11.754, 6.89], [3.53, -7.872, 6.917], [3.53, -2.788, 6.917], [9.207, -10.059, 7.046], [9.207, -4.975, 7.046], [10.495, -6.694, 7.254], [10.495, -11.778, 7.254], [5.668, -9.215, 7.963], [5.668, -4.131, 7.963], [7.072, -7.538, 7.973], [7.072, -12.623, 7.973], [1.585, -10.334, 8.22], [1.585, -5.25, 8.22], [11.138, -9.17, 8.043], [11.138, -14.254, 8.043], [3.166, -8.957, 8.626], [3.166, -3.873, 8.626], [3.269, -6.398, 8.846], [3.269, -11.482, 8.846], [8.581, -8.883, 8.72], [8.581, -13.968, 8.72], [8.648, -6.36, 9.026], [8.648, -11.444, 9.026], [0.803, -6.888, 9.332], [0.803, -1.804, 9.332], [10.329, -7.62, 9.271], [10.329, -12.704, 9.271], [4.773, -10.162, 9.559], [4.773, -5.077, 9.559], [5.906, -6.916, 9.575], [5.906, -12.0, 9.575], [1.32, -9.415, 10.305], [1.326, -4.339, 10.293], [2.5, -7.675, 10.354], [2.499, -2.594, 10.357], [8.416, -10.116, 10.61], [8.42, -5.029, 10.615], [6.513, -9.41, 10.563], [6.52, -4.326, 10.57], [10.068, -8.87, 10.897], [10.061, -13.949, 10.907], [10.162, -6.314, 11.167], [10.158, -11.402, 11.167], [4.031, -8.949, 11.069], [4.043, -3.864, 11.075], [4.145, -6.413, 11.277], [4.146, -11.503, 11.274], [7.61, -6.607, 11.866], [7.616, -11.699, 11.861], [5.766, -7.735, 11.656], [5.776, -2.65, 11.66], [0.264, -10.103, 11.952], [0.271, -5.036, 11.941], [1.65, -6.7, 11.975], [1.642, -1.596, 11.964], [8.236, -9.238, 12.648], [8.25, -4.159, 12.686], [9.521, -7.538, 12.788], [9.514, -12.602, 12.813], [3.815, -10.371, 12.929], [3.824, -5.273, 12.937], [2.091, -9.22, 13.018], [2.09, -4.128, 12.974], [5.443, -9.185, 13.222], [5.465, -4.109, 13.251], [5.484, -6.629, 13.409], [5.501, -11.707, 13.4], [11.022, -8.782, 13.328], [11.021, -13.855, 13.341], [11.123, -6.29, 13.619], [11.132, -11.373, 13.6], [2.901, -6.388, 14.406], [2.939, -1.394, 14.353], [1.291, -7.534, 13.861], [1.284, -2.463, 13.841], [7.063, -10.52, 13.682], [7.079, -5.476, 13.689], [8.463, -6.833, 14.353], [8.473, -11.81, 14.365], [10.1, -20.248, 16.476], [11.557, -12.348, 16.568], [10.989, -16.196, 16.408], [13.353, -14.337, 16.43], [15.828, -22.783, 16.428], [12.41, -18.497, 16.566], [15.179, -16.398, 16.392], [17.506, -14.744, 16.358], [14.272, -20.45, 16.397], [16.608, -18.753, 16.349], [18.936, -17.088, 16.472], [18.148, -20.947, 16.542], [9.179, -14.179, 16.475], [8.369, -18.115, 16.38], [8.034, -9.864, 18.462], [9.585, -12.088, 18.534], [8.816, -16.093, 18.501], [11.238, -14.307, 18.558], [13.76, -12.402, 18.48], [10.424, -18.243, 18.523], [12.968, -16.409, 18.476], [15.365, -14.589, 18.512], [12.091, -20.46, 18.554], [14.578, -18.569, 18.448], [16.979, -16.777, 18.491], [16.127, -20.79, 18.538], [18.592, -18.966, 18.563], [17.788, -22.962, 18.533], [10.038, -20.243, 20.582], [11.669, -12.254, 20.582], [10.854, -16.249, 20.582], [13.299, -14.433, 20.582], [15.745, -22.786, 20.582], [12.484, -18.428, 20.582], [14.93, -16.612, 20.582], [17.375, -14.796, 20.582], [14.114, -20.607, 20.582], [16.56, -18.791, 20.582], [19.006, -16.975, 20.582], [18.191, -20.97, 20.582], [9.223, -14.07, 20.582], [8.408, -18.064, 20.582], [8.001, -9.893, 22.632], [9.631, -12.072, 22.632], [8.816, -16.067, 22.632], [11.261, -14.251, 22.632], [13.707, -12.435, 22.632], [10.446, -18.246, 22.632], [12.892, -16.43, 22.632], [15.337, -14.614, 22.632], [12.076, -20.425, 22.632], [14.522, -18.609, 22.632], [16.968, -16.793, 22.632], [16.152, -20.788, 22.632], [18.598, -18.972, 22.632], [17.783, -22.967, 22.632]]}, "run_times": ["search of a film's placings with PET-MAD (152 atoms): 172 s on 16 vCPUs (AMD EPYC).", "r²SCAN+rVV10 relaxation of a slab, 5 runs (56 to 152 atoms): 72 to 399 s each on 16 vCPUs (AMD EPYC).", "r²SCAN+rVV10 levels of a slab (152 atoms): 172 s on 16 vCPUs (AMD EPYC)."]}